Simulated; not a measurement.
{"formula": "Ti2IrGa", "space_group": "F-43m", "property": "magnetic ground state among collinear orders", "method": {"name": "r²SCAN", "program": "dft", "known_error": "On metals with no moment on V to Ni or in an f shell in our tests, it told rightly whether a magnet has a net moment or is an antiferromagnet in 4 of 7, gave moments to 7 of 18 that have no magnetic order, and made weak magnets' moments several times too large. Its competing phases and elements may have used any of our builds. Put on one zero, their energies agreed within 0.13 meV per atom in nine of ten, but about one magnetic run in fifty ended in another state."}, "notes": ["The moments are spins alone, and a site's is that within a sphere whose radius is about 0.4 of its atom's shortest bond.", "A label such as Ti1 counts that element's sites, in the structure's order.", "The values with spin–orbit coupling rest on a further run, with no atom moved and the spins started along c. All the others leave it out.", "The polarisation is averaged over about 0.1 eV.", "r²SCAN can give a metal moments that are too large, or that the real one lacks, and can choose the wrong order."], "caution": "Some of these results are doubtful; see the notes after them.", "values": {"magnetic_order": "ferromagnetic", "kind_of_order_is_decided_in_this_method": true, "net_moment_μB_per_formula_unit": 2.0, "magnetisation_T": 0.39, "site_moments_μB": {"Ti1": 1.18, "Ti2": 0.54, "Ir": -0.11}, "spin_polarisation_at_fermi_level_percent": 99, "whole_band_gap_of_the_insulating_spin_eV": 0.75, "with_spin_orbit": {"sizes_of_spin_moments_μB": {"Ti": {"from": 0.54, "to": 1.18}}, "net_spin_moment_μB_per_formula_unit": 2.02}, "without_it_on_the_same_k_points": {"sizes_of_spin_moments_μB": {"Ti": {"from": 0.54, "to": 1.18}}, "net_spin_moment_μB_per_formula_unit": 2.0}, "list_of_orders": [{"order": "parallel spins", "energy_meV_per_magnetic_atom": 0}, {"order": "spins opposed in 1/4 of the Ti1–Ti2 pairs at 2.69 Å, half of the Ti1–Ti1 pairs at 4.39 Å and 7/12 of the Ti1–Ti2 pairs at 5.15 Å", "energy_meV_per_magnetic_atom": 116}, {"order": "spins opposed in 1/4 of the Ti1–Ti2 pairs at 2.69 Å, half of the Ti1–Ti1 pairs at 4.39 Å and 3/4 of the Ti1–Ti2 pairs at 5.15 Å", "energy_meV_per_magnetic_atom": 123}]}, "structure": {"cell": {"a": 6.209}, "sites": [["Ti", "4a", 0, 0, 0], ["Ti", "4c", 0.25, 0.25, 0.25], ["Ir", "4b", 0.5, 0.5, 0.5], ["Ga", "4d", 0.75, 0.75, 0.75]], "relaxed_in": "r²SCAN", "starting_structure": "a calculated one from the Open Quantum Materials Database"}, "ground_state": {"method": "r²SCAN", "program": "dft", "energy_above_hull_meV_per_atom": 38}, "notes_on_the_results": {"notes": ["By their coarse meshes of k-points, the list's energies can be several meV off.", "This is the lowest state found from ten collinear starts. The list's distances and energies, per magnetic atom, are from rougher runs with fewer k-points, on the structure relaxed from parallel spins. With the two compared states relaxed and with the full k-points, the best other state (spins opposed in 1/4 of the Ti1–Ti2 pairs at 2.69 Å, half of Ti1–Ti1 at 4.39 Å and 3/4 of Ti1–Ti2 at 5.15 Å) lies 107 meV per magnetic atom higher. The list leaves out further states, from +166 up. The atoms that count as magnetic here are half of the Ti.", "It is a half-metal, with its gap in the minority spin."]}}